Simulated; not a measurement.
{"material": "amorphous Si₀.₉Mg₀.₁O₁.₉ on Si", "family": "amorphous insulators on silicon, germanium and other cubic channels", "design": {"channel": "Si", "host": "Si", "guest": "Mg", "share": 0.1, "nitrogen": 0}, "what": "one periodic stack of amorphous Si₀.₉Mg₀.₁O₁.₉ and Si(001), with two interfaces", "formula": "Mg4O100Si128", "method": "A stack is periodic, with two abrupt interfaces on Si(001), and has no native oxide, interlayer, hydrogen or fixed charge. The insulator has just enough extra anions to take the electrons of the faces' cut bonds. The insulator was melted and quenched between the faces by the learned potential PET-MAD, with every mass set to 25 u, under restraints that keep the channel whole, its back bonds free of anions, the anions apart and the film unpolarised. Then r²SCAN relaxed it for up to about eight steps at one k-point, with the channel's inner planes held, and lined up the two sides by the potentials at their atoms. The insulator's edges are medians over 6 cells of the glass alone, which PET-MAD quenched and r²SCAN relaxed. They are from PBE0 with 1/ε∞ of exact exchange, in one snapshot of PET-MAD's zero-point and 300 K vibrations. The channel's edges are HSE06's at r²SCAN's lattice, with the valence edge raised as spin–orbit coupling raises r²SCAN's. The code is our DFT code, but for the channel's lattice and spin–orbit shift and the glass's ε∞, which are VASP's.", "check_against_measurements": {"summary": "This method failed its check, against internal photoemission from one group on 12 channels and photoemission from seven groups on silicon. Between channels, a change in the insulator's conduction edge over the channel's valence edge was 0.68 eV off (root mean square), where 0.5 was allowed and predicting no change gives 0.70. A change of insulator was 0.69 eV off for electrons, against 0.64, and 0.87 for holes, against 0.92. Without silica, both were about twice as far off as predicting no change. Against internal photoemission, the conduction edges of insulators other than silica lay 0.5 eV too low on silicon, on average, and 0.5 eV too high on germanium. Barriers for holes were 0.7 eV too high on average, and Al₂O₃'s and HfO₂'s on silicon 0.9 to 2.3 eV too high. Nine of the alloy channels weren't compared, SiGe among them. The channel's gap, which the barrier for electrons subtracts, is unchecked, as are the density, the permittivity and the bonds.", "properties": {}}, "caveats": ["The potential feels no long-range field, and it sets where the ions near the interface end up, and so the interface's dipole. Melting eight pairs again in r²SCAN moved their mean barriers by up to 0.7 eV, and the standard errors leave that out.", "A stack has a gap if r²SCAN gives it over 0.3 eV at its one k-point. The others are averaged in, and the mean is unsound if they are the majority.", "By our own rule, a cell is partly crystallised if its cations' strongest Bragg peak is over half a perfect crystal's. Glassy ones have 0.15 to 0.4 of it, and some lie between.", "The hybrid's gaps of these glasses can miss those of real films by about 2 eV either way. Silica's is 9.9 eV against a measured 8.9 (Afanas'ev and Stesmans, 2000)."], "against_photoemission": "This very pair wasn't compared. In the check's SiO₂ on Si, the insulator's conduction edge over the channel's valence edge is 0.11 eV below the median of 3 series of measurements (whose values span 0.2 eV), and the barrier for holes is 1.13 eV above the median of 5 series of measurements (whose values span 0.5 eV). This design may miss by another amount.", "this_stack": {"electron_barrier_ev": 0.868, "hole_barrier_ev": 6.886, "r2scan_gap_at_one_k_point_ev": 0.872}, "mean_of_all_stacks": {"electron_barrier_ev": 2.209, "hole_barrier_ev": 5.541, "percent_with_a_gap": 90.0}, "partly_crystallised": false, "strongest_bragg_peak_of_the_cations": 0.154, "mean_atom_of_the_channel_faces": {"bonds_to_insulator_anions": 2.125, "bonds_to_insulator_cations": 0.0, "bonds_along_the_face": 0.0, "share_with_under_four_bonds": 0.0}, "largest_force_left_ev_angstrom": 0.1, "quench_ps": 13.8, "structure_from_learned_potential": {"lattice_angstrom": [[10.88, 0.0, 0.0], [0.0, 10.88, 0.0], [0.0, 0.0, 32.175]], "sites_fractional": [["Si", 0.9762, 0.9595, 0.4239], ["Si", 0.2583, 0.2849, 0.4185], ["Si", 0.996, 0.4917, 0.4245], ["Si", 0.2157, 0.703, 0.4163], ["Si", 0.4826, 0.0041, 0.432], ["Si", 0.7813, 0.2728, 0.4294], ["Si", 0.4755, 0.4743, 0.4192], ["Si", 0.7584, 0.7652, 0.4271], ["Si", 0.1149, 0.379, 0.3766], ["Si", 0.3662, 0.1239, 0.3839], ["Si", 0.1206, 0.8654, 0.3801], ["Si", 0.3744, 0.618, 0.3769], ["Si", 0.6267, 0.3629, 0.3837], ["Si", 0.8745, 0.1192, 0.3857], ["Si", 0.6185, 0.8825, 0.3865], ["Si", 0.8645, 0.6199, 0.3841], ["Si", 0.9955, 0.2417, 0.339], ["Si", 0.2461, 0.9979, 0.3398], ["Si", 0.9914, 0.7427, 0.3389], ["Si", 0.2465, 0.4972, 0.3356], ["Si", 0.498, 0.2436, 0.3401], ["Si", 0.7467, 0.0006, 0.341], ["Si", 0.5016, 0.7539, 0.3399], ["Si", 0.744, 0.496, 0.34], ["Si", 0.125, 0.125, 0.2959], ["Si", 0.375, 0.375, 0.2959], ["Si", 0.125, 0.625, 0.2959], ["Si", 0.375, 0.875, 0.2959], ["Si", 0.625, 0.125, 0.2959], ["Si", 0.875, 0.375, 0.2959], ["Si", 0.625, 0.625, 0.2959], ["Si", 0.875, 0.875, 0.2959], ["Si", 0.0, 0.0, 0.2536], ["Si", 0.25, 0.25, 0.2536], ["Si", 0.0, 0.5, 0.2536], ["Si", 0.25, 0.75, 0.2536], ["Si", 0.5, 0.0, 0.2536], ["Si", 0.75, 0.25, 0.2536], ["Si", 0.5, 0.5, 0.2536], ["Si", 0.75, 0.75, 0.2536], ["Si", 0.125, 0.375, 0.2113], ["Si", 0.375, 0.125, 0.2113], ["Si", 0.125, 0.875, 0.2113], ["Si", 0.375, 0.625, 0.2113], ["Si", 0.625, 0.375, 0.2113], ["Si", 0.875, 0.125, 0.2113], ["Si", 0.625, 0.875, 0.2113], ["Si", 0.875, 0.625, 0.2113], ["Si", 0.0, 0.25, 0.1691], ["Si", 0.25, 0.0, 0.1691], ["Si", 0.0, 0.75, 0.1691], ["Si", 0.25, 0.5, 0.1691], ["Si", 0.5, 0.25, 0.1691], ["Si", 0.75, 0.0, 0.1691], ["Si", 0.5, 0.75, 0.1691], ["Si", 0.75, 0.5, 0.1691], ["Si", 0.125, 0.125, 0.1268], ["Si", 0.375, 0.375, 0.1268], ["Si", 0.125, 0.625, 0.1268], ["Si", 0.375, 0.875, 0.1268], ["Si", 0.625, 0.125, 0.1268], ["Si", 0.875, 0.375, 0.1268], ["Si", 0.625, 0.625, 0.1268], ["Si", 0.875, 0.875, 0.1268], ["Si", 0.0092, 0.9886, 0.0864], ["Si", 0.2566, 0.2476, 0.0837], ["Si", 0.9946, 0.5033, 0.0841], ["Si", 0.2565, 0.7462, 0.085], ["Si", 0.5029, 0.995, 0.0835], ["Si", 0.7552, 0.2496, 0.0845], ["Si", 0.506, 0.4931, 0.0829], ["Si", 0.7533, 0.7491, 0.0832], ["Si", 0.1234, 0.3762, 0.0454], ["Si", 0.386, 0.1219, 0.0399], ["Si", 0.1501, 0.8849, 0.0444], ["Si", 0.3765, 0.6165, 0.0417], ["Si", 0.6457, 0.3807, 0.0386], ["Si", 0.8795, 0.1112, 0.0472], ["Si", 0.6278, 0.8707, 0.0399], ["Si", 0.8837, 0.6359, 0.038], ["Si", 0.0235, 0.2193, 0.0098], ["Si", 0.2589, 0.0484, 0.9843], ["Si", 0.0422, 0.7503, 0.0024], ["Si", 0.2195, 0.5196, 0.0019], ["Si", 0.5459, 0.2254, 0.0022], ["Si", 0.7453, 0.0124, 0.0002], ["Si", 0.5173, 0.7241, 0.0002], ["Si", 0.7416, 0.5356, 0.9921], ["O", 0.1917, 0.5009, 0.8842], ["O", 0.4326, 0.5293, 0.6708], ["O", 0.263, 0.3316, 0.5344], ["O", 0.2584, 0.9139, 0.9587], ["O", 0.2723, 0.833, 0.5336], ["O", 0.9569, 0.8389, 0.7144], ["O", 0.0157, 0.0636, 0.927], ["O", 0.7909, 0.5138, 0.9435], ["O", 0.0091, 0.5119, 0.7946], ["O", 0.0483, 0.9136, 0.5443], ["O", 0.9489, 0.2647, 0.9676], ["Si", 0.3716, 0.3043, 0.5667], ["Si", 0.6536, 0.1118, 0.6028], ["O", 0.6347, 0.4468, 0.6392], ["O", 0.0517, 0.4439, 0.5583], ["Si", 0.4508, 0.0147, 0.8629], ["O", 0.2559, 0.8755, 0.7179], ["Si", 0.2326, 0.7257, 0.7211], ["O", 0.7437, 0.8256, 0.6807], ["O", 0.8576, 0.2903, 0.5479], ["O", 0.6443, 0.118, 0.9887], ["O", 0.7826, 0.5133, 0.7776], ["O", 0.776, 0.8609, 0.8262], ["O", 0.1998, 0.6593, 0.8268], ["O", 0.1217, 0.6884, 0.7527], ["Si", 0.999, 0.2115, 0.9239], ["O", 0.4088, 0.5783, 0.855], ["Si", 0.7252, 0.9695, 0.672], ["Si", 0.1295, 0.7912, 0.5477], ["O", 0.7464, 0.2288, 0.4776], ["O", 0.5714, 0.9772, 0.8369], ["O", 0.0264, 0.4881, 0.4757], ["Si", 0.9397, 0.9364, 0.9337], ["Si", 0.8386, 0.7447, 0.7104], ["O", 0.4901, 0.1353, 0.8885], ["O", 0.4007, 0.9026, 0.4588], ["O", 0.3264, 0.0911, 0.6758], ["O", 0.4294, 0.4222, 0.7438], ["O", 0.6243, 0.6276, 0.9852], ["O", 0.8741, 0.0613, 0.5181], ["Si", 0.2094, 0.2147, 0.507], ["Si", 0.7571, 0.36, 0.6443], ["O", 0.4801, 0.2349, 0.5418], ["O", 0.7148, 0.9882, 0.6226], ["O", 0.9349, 0.8906, 0.8858], ["O", 0.7899, 0.0978, 0.8365], ["O", 0.8846, 0.613, 0.6981], ["O", 0.6931, 0.7154, 0.4708], ["O", 0.0749, 0.6778, 0.5227], ["O", 0.8679, 0.8636, 0.4398], ["Si", 0.2395, 0.971, 0.679], ["O", 0.7637, 0.7421, 0.7547], ["Si", 0.5906, 0.6317, 0.4943], ["Si", 0.9036, 0.4188, 0.567], ["O", 0.8063, 0.3461, 0.6916], ["O", 0.5087, 0.09, 0.6178], ["O", 0.6295, 0.5238, 0.8824], ["Si", 0.3449, 0.8291, 0.9292], ["O", 0.4608, 0.2893, 0.6624], ["O", 0.8486, 0.3158, 0.8099], ["Mg", 0.4708, 0.6039, 0.5673], ["O", 0.8086, 0.968, 0.956], ["Si", 0.417, 0.2162, 0.9226], ["Si", 0.4017, 0.1681, 0.641], ["Si", 0.6835, 0.6261, 0.7691], ["O", 0.314, 0.1094, 0.5059], ["O", 0.2574, 0.4429, 0.9602], ["O", 0.4379, 0.0496, 0.7555], ["Si", 0.076, 0.6496, 0.8], ["Si", 0.8727, 0.7915, 0.8559], ["O", 0.3144, 0.2175, 0.6038], ["O", 0.1395, 0.7442, 0.5958], ["O", 0.5042, 0.2797, 0.9568], ["O", 0.6135, 0.0432, 0.6964], ["O", 0.092, 0.1516, 0.5291], ["Si", 0.7073, 0.9878, 0.8186], ["Si", 0.0621, 0.173, 0.7702], ["Si", 0.5774, 0.0859, 0.7437], ["Si", 0.9775, 0.9816, 0.7078], ["O", 0.3174, 0.1314, 0.9458], ["O", 0.615, 0.5687, 0.5378], ["Mg", 0.3965, 0.895, 0.5812], ["O", 0.5919, 0.2354, 0.753], ["O", 0.6831, 0.1298, 0.5545], ["Si", 0.0172, 0.0301, 0.5143], ["Si", 0.5449, 0.5389, 0.8416], ["O", 0.4106, 0.906, 0.8927], ["Si", 0.4948, 0.332, 0.7771], ["O", 0.3691, 0.377, 0.4348], ["O", 0.5324, 0.539, 0.4605], ["O", 0.2784, 0.8966, 0.6362], ["O", 0.3376, 0.0376, 0.83], ["Si", 0.8928, 0.2022, 0.8396], ["O", 0.531, 0.0948, 0.4703], ["Si", 0.0116, 0.5432, 0.5208], ["Si", 0.2708, 0.6176, 0.8688], ["O", 0.2617, 0.7153, 0.4649], ["Si", 0.227, 0.3886, 0.9146], ["O", 0.0035, 0.2852, 0.7434], ["O", 0.1286, 0.6329, 0.9875], ["O", 0.4529, 0.7713, 0.9574], ["O", 0.8827, 0.3791, 0.4309], ["Si", 0.3547, 0.7991, 0.4905], ["O", 0.1781, 0.252, 0.4603], ["O", 0.8677, 0.5388, 0.538], ["O", 0.205, 0.1326, 0.7651], ["O", 0.1312, 0.1227, 0.9946], ["O", 0.7999, 0.7002, 0.8872], ["O", 0.0959, 0.0117, 0.6792], ["O", 0.105, 0.6079, 0.418], ["O", 0.0506, 0.9978, 0.4667], ["Si", 0.7895, 0.1822, 0.5229], ["Mg", 0.9203, 0.4584, 0.7227], ["Si", 0.4615, 0.102, 0.5155], ["O", 0.027, 0.17, 0.8194], ["O", 0.8635, 0.418, 0.6155], ["O", 0.6051, 0.6445, 0.8113], ["O", 0.3569, 0.6562, 0.7358], ["O", 0.5921, 0.5909, 0.731], ["O", 0.9705, 0.7285, 0.8236], ["O", 0.7109, 0.2255, 0.6288], ["Si", 0.8762, 0.4617, 0.8137], ["O", 0.1223, 0.2852, 0.9129], ["Si", 0.4897, 0.4223, 0.642], ["O", 0.2117, 0.6863, 0.6721], ["Si", 0.3379, 0.1142, 0.7873], ["O", 0.9992, 0.8259, 0.9605], ["O", 0.8612, 0.493, 0.8618], ["Si", 0.7692, 0.5568, 0.896], ["O", 0.2707, 0.7202, 0.9051], ["O", 0.8509, 0.0455, 0.6883], ["Si", 0.4526, 0.5517, 0.7205], ["O", 0.98, 0.057, 0.7513], ["O", 0.5544, 0.4123, 0.814], ["O", 0.3509, 0.3257, 0.897], ["O", 0.4854, 0.9826, 0.5426], ["Mg", 0.844, 0.2033, 0.7249], ["O", 0.6889, 0.0211, 0.7691], ["O", 0.4673, 0.7196, 0.5108], ["O", 0.3887, 0.2498, 0.7975], ["O", 0.3801, 0.7152, 0.6041], ["O", 0.4274, 0.428, 0.5936], ["Si", 0.2525, 0.7453, 0.628], ["O", 0.902, 0.2414, 0.8872]]}, "structure_after_r2scan": {"lattice_angstrom": [[10.88, 0.0, 0.0], [0.0, 10.88, 0.0], [0.0, 0.0, 32.175]], "sites_fractional": [["Si", 0.9765, 0.9611, 0.4229], ["Si", 0.2617, 0.2876, 0.4168], ["Si", 0.9956, 0.4945, 0.4212], ["Si", 0.215, 0.7037, 0.4128], ["Si", 0.4794, 0.0055, 0.4307], ["Si", 0.782, 0.2782, 0.4265], ["Si", 0.4765, 0.478, 0.4184], ["Si", 0.7572, 0.7705, 0.4257], ["Si", 0.1168, 0.3788, 0.3756], ["Si", 0.3664, 0.1258, 0.3833], ["Si", 0.121, 0.8694, 0.3793], ["Si", 0.377, 0.6199, 0.3759], ["Si", 0.6269, 0.367, 0.383], ["Si", 0.8753, 0.1211, 0.3855], ["Si", 0.6174, 0.8865, 0.3862], ["Si", 0.8609, 0.6237, 0.3835], ["Si", 0.9963, 0.242, 0.3383], ["Si", 0.2469, 0.9991, 0.3389], ["Si", 0.9915, 0.7441, 0.3385], ["Si", 0.2479, 0.498, 0.335], ["Si", 0.4993, 0.2453, 0.3396], ["Si", 0.7477, 0.0021, 0.3405], ["Si", 0.503, 0.7554, 0.3392], ["Si", 0.7445, 0.4978, 0.3391], ["Si", 0.125, 0.125, 0.2959], ["Si", 0.375, 0.375, 0.2959], ["Si", 0.125, 0.625, 0.2959], ["Si", 0.375, 0.875, 0.2959], ["Si", 0.625, 0.125, 0.2959], ["Si", 0.875, 0.375, 0.2959], ["Si", 0.625, 0.625, 0.2959], ["Si", 0.875, 0.875, 0.2959], ["Si", 0.0, 0.0, 0.2536], ["Si", 0.25, 0.25, 0.2536], ["Si", 0.0, 0.5, 0.2536], ["Si", 0.25, 0.75, 0.2536], ["Si", 0.5, 0.0, 0.2536], ["Si", 0.75, 0.25, 0.2536], ["Si", 0.5, 0.5, 0.2536], ["Si", 0.75, 0.75, 0.2536], ["Si", 0.125, 0.375, 0.2113], ["Si", 0.375, 0.125, 0.2113], ["Si", 0.125, 0.875, 0.2113], ["Si", 0.375, 0.625, 0.2113], ["Si", 0.625, 0.375, 0.2113], ["Si", 0.875, 0.125, 0.2113], ["Si", 0.625, 0.875, 0.2113], ["Si", 0.875, 0.625, 0.2113], ["Si", 0.0, 0.25, 0.1691], ["Si", 0.25, 0.0, 0.1691], ["Si", 0.0, 0.75, 0.1691], ["Si", 0.25, 0.5, 0.1691], ["Si", 0.5, 0.25, 0.1691], ["Si", 0.75, 0.0, 0.1691], ["Si", 0.5, 0.75, 0.1691], ["Si", 0.75, 0.5, 0.1691], ["Si", 0.125, 0.125, 0.1268], ["Si", 0.375, 0.375, 0.1268], ["Si", 0.125, 0.625, 0.1268], ["Si", 0.375, 0.875, 0.1268], ["Si", 0.625, 0.125, 0.1268], ["Si", 0.875, 0.375, 0.1268], ["Si", 0.625, 0.625, 0.1268], ["Si", 0.875, 0.875, 0.1268], ["Si", 0.0087, 0.9902, 0.0858], ["Si", 0.2557, 0.2494, 0.0835], ["Si", 0.9938, 0.5054, 0.0841], ["Si", 0.2532, 0.7501, 0.0844], ["Si", 0.5014, 0.9979, 0.0834], ["Si", 0.7543, 0.2514, 0.0844], ["Si", 0.5048, 0.4957, 0.0826], ["Si", 0.7523, 0.7505, 0.0832], ["Si", 0.1243, 0.3812, 0.0451], ["Si", 0.3886, 0.1289, 0.0395], ["Si", 0.1533, 0.894, 0.042], ["Si", 0.3761, 0.6217, 0.0412], ["Si", 0.6471, 0.3856, 0.0382], ["Si", 0.8807, 0.116, 0.0466], ["Si", 0.629, 0.8751, 0.0401], ["Si", 0.8848, 0.641, 0.0374], ["Si", 0.0239, 0.2259, 0.0091], ["Si", 0.2587, 0.0501, 0.9864], ["Si", 0.0423, 0.7566, 0.0021], ["Si", 0.2184, 0.5266, 0.0016], ["Si", 0.5485, 0.2309, 0.0023], ["Si", 0.7457, 0.018, 0.0002], ["Si", 0.5189, 0.73, 0.0004], ["Si", 0.7413, 0.5421, 0.9928], ["O", 0.1967, 0.5073, 0.8817], ["O", 0.4339, 0.5375, 0.6697], ["O", 0.2598, 0.3371, 0.534], ["O", 0.2609, 0.9227, 0.9555], ["O", 0.2627, 0.835, 0.5298], ["O", 0.9586, 0.8491, 0.7128], ["O", 0.0157, 0.0715, 0.9256], ["O", 0.7913, 0.5225, 0.9429], ["O", 0.0112, 0.5237, 0.795], ["O", 0.0453, 0.9286, 0.5453], ["O", 0.9516, 0.274, 0.9663], ["Si", 0.3685, 0.3051, 0.5657], ["Si", 0.6602, 0.1241, 0.6003], ["O", 0.6314, 0.4462, 0.6389], ["O", 0.0443, 0.4657, 0.5553], ["Si", 0.4518, 0.0241, 0.8622], ["O", 0.2557, 0.8795, 0.715], ["Si", 0.2305, 0.7308, 0.719], ["O", 0.7453, 0.8385, 0.679], ["O", 0.8585, 0.2997, 0.5442], ["O", 0.6443, 0.1218, 0.9873], ["O", 0.7879, 0.5231, 0.7747], ["O", 0.7732, 0.8715, 0.8254], ["O", 0.1984, 0.6746, 0.8268], ["O", 0.1223, 0.6965, 0.752], ["Si", 0.0023, 0.2195, 0.9232], ["O", 0.4084, 0.5876, 0.8497], ["Si", 0.7289, 0.982, 0.6693], ["Si", 0.119, 0.8014, 0.5453], ["O", 0.7388, 0.2373, 0.4747], ["O", 0.5713, 0.9974, 0.8337], ["O", 0.0352, 0.4976, 0.4722], ["Si", 0.941, 0.944, 0.9337], ["Si", 0.839, 0.7567, 0.7085], ["O", 0.4881, 0.1432, 0.8885], ["O", 0.3922, 0.9043, 0.4567], ["O", 0.334, 0.088, 0.673], ["O", 0.4318, 0.4323, 0.7435], ["O", 0.6239, 0.6328, 0.9839], ["O", 0.8718, 0.0715, 0.5145], ["Si", 0.208, 0.2199, 0.5058], ["Si", 0.7612, 0.3712, 0.6407], ["O", 0.4778, 0.2404, 0.5402], ["O", 0.7153, 0.9972, 0.62], ["O", 0.9336, 0.9006, 0.8851], ["O", 0.7939, 0.1086, 0.8344], ["O", 0.8831, 0.6249, 0.6957], ["O", 0.6896, 0.723, 0.4698], ["O", 0.0545, 0.6969, 0.5189], ["O", 0.8696, 0.8646, 0.4397], ["Si", 0.2435, 0.9714, 0.6751], ["O", 0.7644, 0.7526, 0.7527], ["Si", 0.5883, 0.639, 0.4932], ["Si", 0.8967, 0.4329, 0.5613], ["O", 0.8188, 0.3594, 0.6871], ["O", 0.5193, 0.1157, 0.6172], ["O", 0.6259, 0.5383, 0.8822], ["Si", 0.3511, 0.8377, 0.9285], ["O", 0.4487, 0.2988, 0.6635], ["O", 0.854, 0.3267, 0.808], ["Mg", 0.4584, 0.5976, 0.5632], ["O", 0.8095, 0.974, 0.9556], ["Si", 0.4161, 0.2226, 0.9239], ["Si", 0.4032, 0.1753, 0.6399], ["Si", 0.6865, 0.6352, 0.7673], ["O", 0.3101, 0.1118, 0.5076], ["O", 0.2544, 0.4515, 0.959], ["O", 0.4427, 0.0619, 0.7536], ["Si", 0.0759, 0.6621, 0.7999], ["Si", 0.8709, 0.8029, 0.8553], ["O", 0.3121, 0.2188, 0.6029], ["O", 0.1314, 0.7492, 0.593], ["O", 0.507, 0.2866, 0.9568], ["O", 0.621, 0.0576, 0.6947], ["O", 0.0879, 0.1615, 0.5274], ["Si", 0.7088, 0.0002, 0.817], ["Si", 0.0684, 0.1855, 0.7678], ["Si", 0.5828, 0.0982, 0.7421], ["Si", 0.9833, 0.9899, 0.7041], ["O", 0.3178, 0.1383, 0.9468], ["O", 0.6108, 0.5784, 0.5374], ["Mg", 0.3918, 0.8778, 0.5738], ["O", 0.5951, 0.2476, 0.7515], ["O", 0.6841, 0.1417, 0.552], ["Si", 0.0148, 0.0393, 0.5125], ["Si", 0.5472, 0.5499, 0.8403], ["O", 0.418, 0.9092, 0.8902], ["Si", 0.4994, 0.3422, 0.7765], ["O", 0.37, 0.3809, 0.4343], ["O", 0.5293, 0.5434, 0.4607], ["O", 0.279, 0.8937, 0.633], ["O", 0.339, 0.0458, 0.8285], ["Si", 0.8971, 0.2126, 0.8379], ["O", 0.5264, 0.0926, 0.4706], ["Si", 0.0046, 0.5569, 0.5153], ["Si", 0.2736, 0.6264, 0.8675], ["O", 0.2564, 0.7092, 0.4627], ["Si", 0.229, 0.3964, 0.9136], ["O", 0.0121, 0.2995, 0.741], ["O", 0.1283, 0.6394, 0.986], ["O", 0.4587, 0.7828, 0.9572], ["O", 0.8855, 0.3817, 0.432], ["Si", 0.3461, 0.798, 0.4868], ["O", 0.1814, 0.255, 0.4589], ["O", 0.8583, 0.5445, 0.5295], ["O", 0.2111, 0.1444, 0.7636], ["O", 0.1311, 0.1322, 0.9924], ["O", 0.7988, 0.7098, 0.8859], ["O", 0.1006, 0.0154, 0.6747], ["O", 0.1019, 0.6125, 0.4129], ["O", 0.0524, 0.9986, 0.4662], ["Si", 0.7878, 0.1926, 0.5191], ["Mg", 0.9195, 0.473, 0.7219], ["Si", 0.4585, 0.1042, 0.5156], ["O", 0.0288, 0.1775, 0.8163], ["O", 0.8547, 0.4393, 0.6097], ["O", 0.611, 0.6538, 0.8098], ["O", 0.3562, 0.6634, 0.7333], ["O", 0.5939, 0.6008, 0.7294], ["O", 0.9682, 0.742, 0.8218], ["O", 0.7293, 0.2324, 0.6261], ["Si", 0.8774, 0.4724, 0.8129], ["O", 0.1249, 0.2925, 0.9103], ["Si", 0.4861, 0.4268, 0.6414], ["O", 0.2044, 0.6893, 0.6703], ["Si", 0.3433, 0.1239, 0.7863], ["O", 0.0017, 0.8318, 0.9591], ["O", 0.8545, 0.5034, 0.8604], ["Si", 0.7667, 0.5676, 0.8962], ["O", 0.2801, 0.7261, 0.9041], ["O", 0.8585, 0.0547, 0.6837], ["Si", 0.4542, 0.56, 0.7193], ["O", 0.9879, 0.0725, 0.7458], ["O", 0.5617, 0.4231, 0.8127], ["O", 0.3539, 0.3332, 0.8972], ["O", 0.4838, 0.9906, 0.5453], ["Mg", 0.8632, 0.2145, 0.7175], ["O", 0.6935, 0.031, 0.7672], ["O", 0.4602, 0.7259, 0.5098], ["O", 0.3947, 0.2591, 0.7971], ["O", 0.3686, 0.7071, 0.6005], ["O", 0.4249, 0.4288, 0.593], ["Si", 0.2444, 0.7446, 0.6252], ["O", 0.9077, 0.251, 0.8852]]}, "definitions": "The barrier for holes is the channel's valence edge less the insulator's, and that for electrons is the insulator's conduction edge less the channel's. By our own rule, the glass's valence edge passes over one filled level for every 20 anions, which in oxides usually puts it 0.2 to 0.7 eV under the highest, and with nitrogen can put it further. Its conduction edge passes over up to as many empty levels that are spread over fewer than ten atoms.", "run_times": ["r²SCAN and HSE06 on the channel's crystal in our DFT code (8 atoms): 26 s on 16 vCPUs (Intel Xeon).", "melt, quench and vibrations of the glass with PET-MAD, 6 runs (116 atoms): 1,085 to 1,237 s each on 4 vCPUs (Intel Xeon).", "r²SCAN relaxation of the glass in our DFT code, 6 runs (116 atoms): 180 to 485 s each on 16 vCPUs (AMD EPYC, Intel Xeon).", "levels of the glass in our DFT code, once with HSE06 and twice with dielectric-dependent PBE0, 6 runs (116 atoms): 208 to 313 s each on 16 vCPUs (AMD EPYC).", "melt and quench of the insulator on the channel with PET-MAD, 10 runs (232 atoms): 788 to 1,539 s each on 16 vCPUs (AMD EPYC).", "r²SCAN relaxation of the stack in our DFT code, 10 runs (232 atoms): 114 to 284 s each on 16 vCPUs (AMD EPYC, Intel Xeon)."]}